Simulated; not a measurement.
{"film": "amorphous In–Ga oxide (In:Ga = 3:1)", "defect": "one added H", "method": "Plane-wave PAW DFT in VASP 6.6.1, with the potentials In_d, Ga_d_GW, Zn, O and H, at 450 eV, in a periodic amorphous cell of about 72 metal atoms, made self-consistent at the one k-point (¼, ¼, ¼). Each run begins with a rough one in PBEsol, which in a charged cell gives a BRMIX warning, as it starts from neutral atoms. Every run is a single point at a structure that r²SCAN relaxed in our DFT code, in a cell that a learned potential had quenched. A defect's structure is a minimum from a search about one site. It needn't be the lowest there, nor its charge the stable one. The cell has one defect for about 100 O, and a uniform background cancels any charge. Its O are matched to the perfect film's by the least movement, which also names any vacant site, and a distance from the defect is from the nearest of that site and its H. The O K edge is the absorption of X-rays by one O's 1s electron, in the dipole approximation, as the mean of three polarisations. The cell is made self-consistent, without spin, with a whole 1s electron or half of one taken from that O and from the cell, in the meta-GGA r²SCAN or LAK. With that density held, the empty levels are found at four special k-points. A line's energy is its level, plus the cost in total energy of the whole hole in the same functional, plus one constant for each method, which puts crystalline ZnO's highest peak at 537.6 eV, the median of seven published spectra, which span 1.1 eV. Lines are Gaussians, 1 eV wide at half height, and there are no vibrations or excitations of a second electron. Everything is for 528 to 548 eV. The edge is where the cross-section first reaches 0.25 Mb, the mean energy is weighted by it, and a peak is a maximum that stands out by 3% of the highest. An initial-state shift is the depth of r²SCAN's 1s level with no hole, less the mean in the perfect cell. For that, the levels of the half of the atoms that lie furthest from the defect are aligned with the perfect cell's. The O is the hydroxyl's, or at a vacancy the one within 4 Å whose level the vacancy changes most, up or down. It's compared with the O at the same site of the perfect film. A film's spectrum would be the mean over all its O. The initial-state shifts aren't corrected for the charged defect's periodic images or background. In, Ga and Zn count as bonded to O within 2.65, 2.35 and 2.5 Å, and to H within 2.45, 2.2 and 2.25, and H to O within 1.3.", "film's_making": "The film is modelled by 8 cubic, periodic and stoichiometric cells of 180 atoms, with no surface and no hydrogen of their own. A learned potential cooled each from a melt, at 10 K/ps from 1,900 to 700 K, at no pressure. r²SCAN relaxed the cells to zero pressure, though a cube keeps a shear stress of about 1 GPa, and aged them: it put a vacancy (neutral, and +2) or a proton at each O, or a hydride beside each metal atom, relaxed, undid that and relaxed again, and kept any form that was over 0.04 eV lower with no O–O or metal–metal bond. A wider search can still find lower ones. A sputtered or ALD film isn't made so, and its structure may differ.", "known_errors": "At three sites in r²SCAN with a whole hole, a 3×3×3 mesh in place of the four k-points changed the cross-section by 1% on average, and moved the edge and peaks by at most 0.1 eV, though a faint peak can come or go. No larger cell was tried, and no second code has repeated a spectrum.", "lab_check": "Six measured peaks of crystalline β-Ga₂O₃, In₂O₃ and Mg(OH)₂ were compared with our nearest ones. On the scale that we had fixed beforehand, from the highest peaks of ZnO and MgO, r²SCAN's with a whole hole were 1.0 eV off on average, or 30% of the peaks' spacing, which misses our bar of 15%. That matched different peaks of MgO, so after seeing the spectra we set the scale here on ZnO alone. On it the miss is 0.5 eV (15%) with a whole hole in either functional, which is no fresh test. Half a hole does as well on the oxides, but gives no separate first peak in the hydroxide. The heights weren't checked, and we found no measured spectrum of a film like these or of a defect.", "series": "O K edges: added H atoms in amorphous In–Ga oxide (In:Ga = 3:1)", "cell": {"name": "cell 6, site 172", "atoms_with_no_defect": "In54 Ga18 O108", "side_Å": 13.28, "film's_density_g/cm³": 6.51}, "charge": "+1", "hydrogen_is": "a hydroxyl", "atoms_within_4_Å_of_the_defect_or_described_below,_by_their_numbers_in_this_cell,_xyz_in_Å": "H 180: 0.00 0.00 0.00; O 164: -0.61 0.43 -0.63; O 105: 0.69 0.54 1.72; Ga 63: -2.41 -0.15 0.32; O 172: -1.56 -1.59 1.34; In 39: -0.34 2.34 1.08; In 41: 2.49 0.80 0.84; O 113: 0.14 -2.43 -1.27; In 22: -0.93 -0.79 -2.52; O 127: 2.41 0.77 -1.22; O 91: -1.96 1.17 1.75; O 103: 2.57 -1.44 0.44; In 48: 2.10 -1.51 -1.64; O 118: -2.52 -1.34 -1.18; In 17: -0.63 -0.24 3.05; O 104: 1.66 2.72 0.43; In 5: 1.28 2.62 -1.69; O 109: -0.68 3.18 -0.94; In 11: -1.52 -3.06 -0.18; Ga 67: -2.08 2.24 -1.79; O 74: -3.25 1.27 -0.71; O 133: 0.93 -0.91 -3.36; In 13: 1.66 -2.50 2.03; O 124: -1.37 1.30 -3.20; O 90: 0.20 -2.13 3.38", "O": "atom 164", "is": "a hydroxyl's O", "neighbours_(and_how_many_O_each_metal_has)": "Ga at 2.11 Å (6 O), In at 2.27 Å (6 O), In at 2.57 Å (6 O); H at 0.974 Å", "from_the_defect_Å": 0.97, "in_the_perfect_film": "Ga at 1.97 Å (5 O), Ga at 2.05 Å (6 O), In at 2.33 Å (6 O), In at 2.33 Å (6 O)", "moved_from_there_Å": 0.47, "initial-state_shift_in_r²SCAN_eV": 0.41, "of_which_the_change_from_the_perfect_film_eV": 0.8, "absorption_in_the_perfect_film": {"cross-section_in_Mb_at_every_0.5_eV_from_528_eV": {"r²SCAN, whole hole": "0.00 0.00 0.00 0.00 0.02 0.05 0.10 0.19 0.33 0.56 0.75 0.79 0.82 0.90 0.94 0.83 0.61 0.54 0.58 0.59 0.55 0.60 0.70 0.84 0.92 0.80 0.68 0.65 0.57 0.49 0.44 0.41 0.38 0.34 0.34 0.35 0.32 0.30 0.27 0.25 0.25", "r²SCAN, half a hole": "0.00 0.00 0.00 0.02 0.05 0.09 0.15 0.24 0.40 0.57 0.67 0.78 0.88 0.90 0.98 0.96 0.75 0.65 0.66 0.63 0.66 0.72 0.80 0.95 0.98 0.92 0.94 0.92 0.79 0.67 0.61 0.55 0.47 0.43 0.42 0.40 0.38 0.35 0.31 0.29 0.29", "LAK, whole hole": "0.00 0.00 0.00 0.00 0.02 0.05 0.10 0.19 0.32 0.55 0.72 0.76 0.79 0.87 0.92 0.84 0.62 0.52 0.54 0.55 0.51 0.55 0.64 0.77 0.87 0.79 0.67 0.64 0.58 0.51 0.46 0.43 0.39 0.34 0.34 0.34 0.32 0.29 0.27 0.25 0.24"}, "peaks_in_eV_(and_Mb)": {"r²SCAN, whole hole": "534.9 (0.94), 537.3 (0.60), 539.9 (0.92)", "r²SCAN, half a hole": "535.2 (1.01), 539.8 (0.99)", "LAK, whole hole": "535.0 (0.92), 537.3 (0.56), 540.0 (0.87)"}, "edge_eV": {"r²SCAN, whole hole": 531.74, "r²SCAN, half a hole": 531.56, "LAK, whole hole": 531.76}, "mean_energy_eV": {"r²SCAN, whole hole": 538.58, "r²SCAN, half a hole": 538.82, "LAK, whole hole": 538.62}}, "absorption_with_the_defect": {"cross-section_in_Mb_at_every_0.5_eV_from_528_eV": {"r²SCAN, whole hole": "0.00 0.00 0.00 0.00 0.00 0.00 0.00 0.01 0.03 0.07 0.15 0.25 0.42 0.60 0.81 1.06 1.23 1.37 1.19 0.91 0.81 0.83 0.80 0.74 0.78 0.80 0.81 0.78 0.67 0.50 0.39 0.37 0.40 0.45 0.46 0.42 0.36 0.33 0.32 0.29 0.27", "r²SCAN, half a hole": "0.00 0.00 0.00 0.00 0.00 0.00 0.01 0.03 0.06 0.10 0.16 0.26 0.35 0.39 0.46 0.56 0.79 1.20 1.32 1.09 0.92 0.93 0.95 0.98 0.99 1.00 1.02 1.04 0.97 0.74 0.56 0.52 0.56 0.62 0.61 0.53 0.46 0.42 0.39 0.35 0.31", "LAK, whole hole": "0.00 0.00 0.00 0.00 0.00 0.00 0.00 0.01 0.02 0.07 0.13 0.23 0.40 0.61 0.84 1.06 1.15 1.27 1.26 0.96 0.79 0.76 0.76 0.69 0.72 0.76 0.76 0.76 0.70 0.56 0.42 0.38 0.40 0.44 0.46 0.43 0.36 0.32 0.31 0.29 0.26"}, "peaks_in_eV_(and_Mb)": {"r²SCAN, whole hole": "536.5 (1.37), 541.0 (0.81), 544.9 (0.46)", "r²SCAN, half a hole": "536.8 (1.34), 541.5 (1.04), 544.7 (0.63)", "LAK, whole hole": "536.7 (1.31), 541.3 (0.77), 544.9 (0.46)"}, "edge_eV": {"r²SCAN, whole hole": 533.49, "r²SCAN, half a hole": 533.45, "LAK, whole hole": 533.57}, "mean_energy_eV": {"r²SCAN, whole hole": 539.37, "r²SCAN, half a hole": 540.08, "LAK, whole hole": 539.41}}, "change_from_the_perfect_film_eV": {"edge": {"r²SCAN, whole hole": 1.75, "r²SCAN, half a hole": 1.9, "LAK, whole hole": 1.81}, "mean energy": {"r²SCAN, whole hole": 0.79, "r²SCAN, half a hole": 1.26, "LAK, whole hole": 0.79}}, "run_times": ["r²SCAN ground state, with core levels and field gradients, in VASP, 2 runs (180 to 181 atoms): 853 to 1,051 s each on 16 vCPUs (AMD EPYC).", "r²SCAN single point with a core hole, and its absorption at that density, in VASP, 2 runs (180 to 181 atoms): 3,268 to 3,393 s each on 16 vCPUs (AMD EPYC).", "r²SCAN single point with half a core hole, and its absorption at that density, in VASP, 2 runs (180 to 181 atoms): 1,576 to 2,296 s each on 16 vCPUs (AMD EPYC).", "LAK single point with a core hole, and its absorption at that density, in VASP, 2 runs (180 to 181 atoms): 2,782 to 4,087 s each on 16 vCPUs (AMD EPYC).", "LAK ground state, with core levels and field gradients, in VASP, 2 runs (180 to 181 atoms): 806 to 867 s each on 16 vCPUs (AMD EPYC)."]}